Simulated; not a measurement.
{"formula": "Hf4Cu2S", "space_group": "C2/m", "property": "plasma frequency and Fermi velocity", "method": {"name": "r²SCAN", "program": "The DFT code and BoltzTraP2 26.3.1", "known_error": "In our tests on 28 metals, its plasma frequencies missed the measured ones by 13% in the median and were mostly too high, most of all in the magnets Fe and FeSn, at 1.7 and 2.6 times the measured."}, "notes": ["BoltzTraP2 interpolated the bands from 1130 irreducible k-points. The sums over the Fermi surface are at 300 K, without spin–orbit coupling. The plasma frequency is Drude's, unscreened. All electrons are taken to have one mean free path λ, which isn't calculated. Correlations that make electrons heavier are left out."], "structure": {"cell": {"a": 11.043, "b": 3.569, "c": 7.776, "beta": 124.45}, "sites": [["Hf", "4i", 0.0916, 0, 0.3817], ["Hf", "4i", 0.3181, 0, 0.9069], ["Cu", "4i", 0.3815, 0, 0.332], ["S", "2a", 0, 0, 0]], "relaxed_in": "r²SCAN", "starting_structure": "a calculated one from the Alexandria database"}, "values": {"plasma_frequency_eV": 3.28, "rms_fermi_velocity_1e5_m_per_s": 3.41, "resistivity_times_mean_free_path_1e-16_ohm_m2": 16.4, "lowest_plasma_frequency_eV": 2.56, "highest_plasma_frequency_eV": 4.2, "resistivity_times_mean_free_path_along_best_axis_1e-16_ohm_m2": 9.99, "resistivity_times_mean_free_path_along_worst_axis_1e-16_ohm_m2": 29.0}, "ground_state": {"method": "r²SCAN", "program": "dft", "energy_above_hull_meV_per_atom": 69, "magnetic_order": "none"}, "notes_on_the_results": {"notes": ["The plasma frequency is 4.20 eV along b, 2.83 at 3° from c and 2.56 at 3° from the normal to the bc plane, with a root mean square of 3.28. On their own k-mesh, these sums have 0.64 states per eV and atom at the Fermi level.", "The resistivity times λ is 9.99 × 10⁻¹⁶ Ω m² along b, 20.9 at 3° from c and 29.0 at 3° from the normal to the bc plane, with a harmonic mean of 16.4."]}, "run_times": {"this_property": ["r²SCAN single point with band energies, 5 runs (7 atoms, 375 k-points): from 10 s (bands at 148 k-points) to 19 s (bands at 1,130 k-points) on 16 vCPUs (AMD EPYC), summing to 81 s.", "BoltzTraP2, band interpolation and Boltzmann transport, 3 runs (7 atoms, 6 bands): from 4 s (148 irreducible k-points) to 6 s (1,130 irreducible k-points) on 4 vCPUs (AMD EPYC), summing to 14 s.", "Together these used 23 vCPU-minutes."]}}